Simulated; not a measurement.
{"formula": "Ti10PdSb5", "space_group": "I422", "property": "Mössbauer parameters", "of": {"nucleus": "121Sb"}, "method": {"name": "r²SCAN", "program": "dft", "known_error": "In our tests its isomer shifts missed 16 measured ones by 0.5 mm/s on average, and its quadrupole couplings missed 83 measured ones of various elements, three of them Sb's, by 10% in the median."}, "notes": ["The parameters are for atoms at rest. Velocities are for the γ ray of 37.13 keV. The coupling is eQVzz, for the ground level's tabulated quadrupole moment Q of −543 mb (Stone, IAEA, INDC(NDS)-0833, 2021). A site's number counts its element's sites in the structure's order.", "The isomer shift is against InSb, from the density at the nucleus by a straight line that is fitted to the measured shifts of 16 sites. In our tests that line put InSb itself at +0.47 mm/s, and not at zero. How well it ranks similar crystals hasn't been tested.", "Spin–orbit coupling is left out, which can move the gradients at and beside Sb. In our tests it moved some heavy elements' by next to nothing, and Bi's in Bi₂Se₃ by over half."], "structure": {"cell": {"a": 10.493, "c": 5.266}, "sites": [["Ti", "4c", 0, 0.5, 0], ["Ti", "16k", 0.0766, 0.2244, 0.2478], ["Pd", "2a", 0, 0, 0], ["Sb", "2b", 0, 0, 0.5], ["Sb", "8j", 0.1635, 0.6635, 0.25]], "relaxed_in": "r²SCAN", "starting_structure": "a guess, made by putting other elements into another crystal's structure, and relaxing or resizing it with learned potentials"}, "values": {"sites": {"Sb1": {"isomer_shift_mm_per_s": 2.61, "quadrupole_coupling_mm_per_s": -2.34, "Vzz_1e21_V_per_m2": 5.34, "asymmetry": 0, "Vzz_axis": "along c (towards a neighbouring Pd)"}, "Sb2": {"isomer_shift_mm_per_s": 2.31, "quadrupole_coupling_mm_per_s": -5.49, "Vzz_1e21_V_per_m2": 12.5, "asymmetry": 0.59, "Vzz_axis": "at 62° to its shortest bond (to Ti)"}}, "mean_isomer_shift_mm_per_s": 2.37}, "ground_state": {"method": "r²SCAN", "program": "dft", "energy_above_hull_meV_per_atom": 0, "magnetic_order": "none"}, "notes_on_the_results": {"notes": ["By Löwdin's projections, Sb1's valence shell holds 1.50 s and 3.85 p electrons, of which the p orbital along the axis of Vzz holds 1.24 electrons, and the two across it 1.30 each on average; Sb2's valence shell holds 1.52 s and 3.89 p electrons, of which the p orbital along the axis of Vzz holds 1.26 electrons, and the two across it 1.31 each on average. These counts move charge from anions to cations, so they compare only between sites with like neighbours, and to about 0.03 electron. In our tests an imbalance of under 0.2 electron followed the gradient poorly. In a few test crystals an s electron was worth about −19 mm/s of shift, and a p electron +1."]}, "run_times": {"this_property": ["r²SCAN single point with electric field gradients (16 atoms, 648 k-points): 29 s on 16 vCPUs (AMD EPYC).", "r²SCAN single point with electric field gradients (16 atoms, 320 k-points): 50 s on 4 vCPUs (AMD EPYC).", "r²SCAN single point (16 atoms, 320 k-points): 74 s on 4 vCPUs (AMD EPYC).", "Together these used 16 vCPU-minutes."]}}